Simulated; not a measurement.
{"formula": "Na4PuO4(OH)3·2H2O", "space_group": "P-1", "property": "vacancy", "of": {"defect": "H vacancy", "site": ["H", "2i", 0.4272, 0.147, 0.1471], "charge": 0}, "method": {"name": "r²SCAN supercell, relaxed in a fixed cell", "program": "dft", "known_error": "In 25 pure metals the vacancy's energy was 0.3 eV from the measured one on average and up to 1.1 eV off, and five vacancies other than O's in compounds with a gap were 0.2 to 1.1 eV too low; no alloy or metallic compound was checked, and of magnetic compounds only two oxides, whose O vacancies were 0.3 and 0.9 eV too high."}, "notes": ["It is in a ferromagnetic supercell of 126 atoms that repeats every 11.2 Å.", "In the compound the chemical potential of H is at most its element's, and wherever it is lower, the vacancy costs less by as much.", "Only the neutral defect was calculated, though in a crystal with a gap a charged one may cost less.", "An element's sites are numbered in the order in which the structure lists them.", "The values leave out spin–orbit coupling.", "The remaining notes are on the crystal's structure and ground state.", "A partly filled 5f shell has several states in r²SCAN, and a calculation can end in one that is up to 0.1 eV per atom above the lowest, with another gap and another ranking of the magnetic orders.", "r²SCAN puts the filled 5f levels of plutonium too high and the empty ones too low, so the real gap may be much wider than r²SCAN's, as it was by 1.5 to 2 eV in our tests of three dioxides.", "With spin–orbit coupling a gap in r²SCAN is usually too narrow, so it needn't be nearer the real one than the gap without.", "r²SCAN can choose the wrong magnetic order, or give one to a crystal that really has none."], "caution": "Some of these results are doubtful; see the notes after them.", "structure": {"cell": {"a": 5.902, "b": 8.029, "c": 10.823, "alpha": 104.33, "beta": 101.17, "gamma": 106.42}, "sites": [["Na", "2i", 0.0241, 0.2193, 0.0931], ["Na", "2i", 0.1146, 0.3518, 0.4249], ["Na", "2i", 0.2895, 0.0329, 0.584], ["Na", "2i", 0.4465, 0.1591, 0.9243], ["Pu", "2i", 0.1351, 0.9144, 0.2485], ["O", "2i", 0.017, 0.1979, 0.5964], ["O", "2i", 0.0788, 0.9477, 0.7471], ["O", "2i", 0.1081, 0.2722, 0.8958], ["O", "2i", 0.2504, 0.5801, 0.637], ["O", "2i", 0.2566, 0.6327, 0.8836], ["O", "2i", 0.2912, 0.0362, 0.0932], ["O", "2i", 0.3161, 0.4506, 0.2789], ["O", "2i", 0.3515, 0.7812, 0.2411], ["O", "2i", 0.3771, 0.1038, 0.3916], ["H", "2i", 0.0873, 0.3304, 0.6312], ["H", "2i", 0.206, 0.5101, 0.8914], ["H", "2i", 0.2534, 0.6135, 0.7864], ["H", "2i", 0.3511, 0.687, 0.6217], ["H", "2i", 0.327, 0.5688, 0.2665], ["H", "2i", 0.4272, 0.147, 0.1471], ["H", "2i", 0.4895, 0.4545, 0.3096]], "relaxed_in": "r²SCAN", "starting_structure": "a measured one from the Crystallography Open Database"}, "values": {"formation_energy_with_its_atom_put_in_its_element_eV": 2.8, "the_same_with_no_atom_moved_eV": 2.87, "element_as": "H₂ molecules", "change_of_net_moment_muB": -1.0}, "ground_state": {"method": "r²SCAN", "program": "dft", "energy_above_hull_meV_per_atom": 0, "magnetic_order": "ferromagnetic", "kind_of_order_is_decided_in_this_method": false}, "notes_on_the_results": {"notes": ["Of the sites that DFT relaxed, the cheapest is H6.", "Relaxing moves the nearest atom, O, by 0.11 Å outwards.", "The crystal's gap in r²SCAN is 2.30 eV, and the vacancy leaves 1.0 empty states in it, about 1.1 eV above the valence band.", "A learned potential (PET-OMat) gave DFT its first guesses, and found no other low minimum by pushing the atoms around this vacancy. Also relaxed: H4 from its first guess, 0.09 eV higher (its largest move is O's 0.18 Å); H7, 0.12 eV higher (its largest move is H's 0.53 Å); H5, 0.12 eV higher (its largest move is H's 1.12 Å); H1, 0.13 eV higher; H2 from its first guess, 0.15 eV higher; H3 from the undistorted crystal, 0.15 eV higher; H2 from the undistorted crystal, 0.27 eV higher; H4 from a pushed guess, whose vacancy moves to a neighbouring H7 site, 0.38 eV higher.", "The supercell may have ended in another state of the 5f electrons than the perfect crystal, which would shift this energy.", "The remaining notes are on the crystal's structure and ground state.", "The ground state's moments on plutonium are the spins alone, without the orbital moments that spin–orbit coupling brings. The real moments on plutonium, and their order, may be quite different, or they may vanish.", "The magnetic order is undecided, since the lowest states are too close to rank with confidence."]}, "run_times": {"this_property": ["The learned potential PET-OMat, relaxations of a supercell with a vacancy (125 atoms, 7 defect positions): 8.0 min on 16 vCPUs (AMD EPYC).", "r²SCAN relaxation in a fixed cell, 14 runs (8 k-points, spin-polarised): from 15 min (126 atoms, 5 steps) to 72 min (125 atoms, 17 steps) on 16 vCPUs (AMD EPYC), summing to 10 h.", "r²SCAN single point, 14 runs (spin-polarised): from 41 s (42 atoms, 24 k-points) to 22 min (125 atoms, 18 k-points) on 16 vCPUs (AMD EPYC), summing to 1.9 h.", "Together these used 197 vCPU-hours.", "Its runs, timed or not, include those on the perfect crystal, but not any shared ones behind its element's energy."]}}